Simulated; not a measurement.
{"formula": "LaAg", "space_group": "Pm-3m", "property": "the elastic constants, and the bulk, shear and Young's moduli", "method": {"name": "small strains, starting from the crystal as relaxed in optB86b-vdW", "program": "VASP 6.6.1", "run_in": "optB86b-vdW", "as_run": ["VASP strained the relaxed crystal, in optB86b-vdW."], "in_general": "The cell is strained slightly along each independent direction, its atoms are relaxed, and the elastic constants are read from the stresses, in the ground state's own method and magnetic order. The moduli are Hill's means for a dense polycrystal at 0 K. They say how a perfect crystal gives at first, and nothing of when it yields or breaks. Our DFT code, VASP or ABINIT gives the forces and stresses, and our own scripts fit the constants to them. Outside our DFT code they also relax the atoms, and they correct VASP's stress for its cutoff."}, "notes": ["VASP strained the relaxed crystal, in optB86b-vdW."], "values": {"bulk_modulus_in_GPa": 56, "shear_modulus_in_GPa": 16, "Young's_modulus_in_GPa": 43}, "structure": {"cell": {"a": 3.781}, "sites": [["La", "1a", 0, 0, 0], ["Ag", "1b", 0.5, 0.5, 0.5]], "relaxed_in": "optB86b-vdW", "starting_structure": "a calculated one from the Materials Project"}, "notes_on_the_results": {"notes": ["Elastic constants in GPa (atoms relaxed under strains of about 2%): C₁₁ = 67.5, C₁₂ = 50.9, C₄₄ = 23.9.", "A polycrystal, by Hill's mean: bulk modulus 56.4 GPa, shear modulus 15.6 GPa, Young's modulus 42.9 GPa, Poisson's ratio 0.37."]}, "run_times": {"this_calculation": ["The learned potential PET-OMat, finite-difference Hessian to precondition DFT's relaxation, 2 runs (2 atoms): 1 s each on 4 vCPUs (Intel Xeon).", "VASP, optB86b-vdW relaxation in a fixed cell for the elastic constants, 2 runs (2 atoms, 22×22×22 k-mesh, 1 step): 4.7 to 6.4 min each on 16 vCPUs (AMD EPYC).", "Together these used 3.0 vCPU-hours."]}}